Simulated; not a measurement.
{"formula": "Ba4Y2Cu5PdO14", "space_group": "Pmmm", "property": "relaxed structure and formation energy", "method": {"name": "r²SCAN+U (U = 3 eV on Cu)", "program": "dft", "known_error": "On oxides, oxysalts and halides of mono- and divalent Cu in our tests, each left out of the fit of its elements' energies, it missed measured formation enthalpies by 0.02 eV per atom on average. Its competing phases and elements may have used any of our builds. Put on one zero, their energies agreed within 0.13 meV per atom in nine of ten, but about one magnetic run in fifty ended in another state."}, "notes": ["A learned potential took the relaxation's first steps, and DFT finished it. No distortion of lower symmetry was looked for, except any that an order of spins or orbitals brings, so the crystal may be unstable against one.", "The hull is built from a list of measured and predicted phases of these elements, in the same method. Most of those were relaxed by a learned potential and then loosely by DFT, which in a few left the potential's cell as it was.", "The energies of the metals with a U, and of O₂, F₂ and Cl₂, each have a shift that is fitted to measured formation enthalpies.", "The states at the Fermi level are averaged over about 0.1 eV.", "A label such as Ba1 counts that element's sites, in the structure's order.", "r²SCAN+U can choose the wrong magnetic order, or give one to a crystal that really has none."], "caution": "Some of these results are doubtful; see the notes after them.", "values": {"formation_energy_eV_per_atom": -2.091, "energy_above_hull_meV_per_atom": 24, "band_gap_eV": 0.0, "states_at_fermi_level_per_eV_per_atom": 0.28, "unenhanced_sommerfeld_coefficient_mJ_per_K2_per_mol_of_atoms": 0.67, "density_g_per_cm3": 6.49, "volume_Å3_per_atom": 13.53, "magnetic_order": "ferrimagnetic", "kind_of_order_is_decided_in_this_method": false, "net_moment_μB_per_formula_unit": 1.02, "dimensions_of_bonding": 3, "is_polar": false, "nearest_neighbours_Å": {"Cu–O": 1.84, "Pd–O": 1.95, "Y–O": 2.38, "Ba–O": 2.75}, "neighbours": {"Ba1 and Ba2": "10 O at 2.75 to 3.01 Å", "Y": "8 O (2 at 2.38, 4 at 2.40 and 2 at 2.41 Å) [YO₈ cube]", "Cu1": "4 O (2 at 1.84 and 2 at 1.95 Å) [CuO₄ square]", "Cu2 and Cu3": "5 O (4 at 1.93 to 1.96 and 1 at 2.31 to 2.35 Å) [CuO₅ square pyramid]", "Pd": "4 O (2 at 1.95 and 2 at 1.98 Å) [PdO₄ square]", "O1": "2 Cu at 1.95 Å (180° apart) and 4 Ba at 2.88 Å", "O2": "2 Pd at 1.95 Å (180° apart) and 4 Ba at 3.01 Å", "O3, O4, O5 and O6": "2 Cu at 1.93 to 1.96 Å (165 to 168° apart), 2 Y at 2.38 to 2.41 Å and 2 Ba at 2.93 to 2.98 Å", "O7": "2 Cu at 1.84 and 2.31 Å (180° apart) and 4 Ba at 2.75 Å", "O8": "1 Pd at 1.98 Å, 1 Cu at 2.35 Å (Pd–O–Cu 180°) and 4 Ba at 2.75 Å"}, "shortest_distances_of_other_pairs_Å": {"Y–Cu": 3.19, "Cu–Cu": 3.32, "Ba–Cu": 3.39, "Ba–Pd": 3.58, "Ba–Y": 3.66, "Ba–Ba": 3.83, "Y–Y": 3.83, "Pd–Pd": 3.83}, "lowest_mixture_of_other_formulas": [{"formula": "BaY2CuO5", "space_group": "Pnma", "share_of_atoms": 0.346, "formation_energy_eV_per_atom": -3.066, "structure_is_from": "the Materials Project"}, {"formula": "Ba4Pd3O9", "space_group": "P1", "share_of_atoms": 0.205, "formation_energy_eV_per_atom": -1.974, "structure_is_by_analogy": true}, {"formula": "CuO", "space_group": "C2/c", "share_of_atoms": 0.154, "formation_energy_eV_per_atom": -0.813, "structure_is_from": "the Materials Project"}, {"formula": "BaCuO2", "space_group": "Cmcm", "share_of_atoms": 0.154, "formation_energy_eV_per_atom": -1.914, "structure_is_from": "the Materials Project"}, {"formula": "Ba2Cu3O6", "space_group": "P2/m", "share_of_atoms": 0.141, "formation_energy_eV_per_atom": -1.617, "structure_is_from": "Alexandria"}], "energy_above_that_mixture_meV_per_atom": 24}, "structure": {"cell": {"a": 3.834, "b": 3.89, "c": 23.589}, "sites": [["Ba", "2q", 0, 0, 0.0909], ["Ba", "2q", 0, 0, 0.4017], ["Y", "2q", 0, 0, 0.2466], ["Cu", "1f", 0.5, 0.5, 0], ["Cu", "2t", 0.5, 0.5, 0.1758], ["Cu", "2t", 0.5, 0.5, 0.3164], ["Pd", "1h", 0.5, 0.5, 0.5], ["O", "1b", 0.5, 0, 0], ["O", "1d", 0.5, 0, 0.5], ["O", "2r", 0, 0.5, 0.1867], ["O", "2r", 0, 0.5, 0.3071], ["O", "2s", 0.5, 0, 0.187], ["O", "2s", 0.5, 0, 0.3079], ["O", "2t", 0.5, 0.5, 0.0781], ["O", "2t", 0.5, 0.5, 0.4159]], "relaxed_in": "r²SCAN+U (U = 3 eV on Cu)", "before_relaxation": {"source": "a calculated one from the Materials Project", "space_group": "Pmmm", "cell": {"a": 3.832, "b": 3.949, "c": 24.021}, "sites": [["Ba", "2q", 0, 0, 0.0898], ["Ba", "2q", 0, 0, 0.4058], ["Y", "2q", 0, 0, 0.2484], ["Cu", "1f", 0.5, 0.5, 0], ["Cu", "2t", 0.5, 0.5, 0.1767], ["Cu", "2t", 0.5, 0.5, 0.3206], ["Pd", "1h", 0.5, 0.5, 0.5], ["O", "1b", 0.5, 0, 0], ["O", "1d", 0.5, 0, 0.5], ["O", "2r", 0, 0.5, 0.1895], ["O", "2r", 0, 0.5, 0.3074], ["O", "2s", 0.5, 0, 0.1886], ["O", "2s", 0.5, 0, 0.3091], ["O", "2t", 0.5, 0.5, 0.0782], ["O", "2t", 0.5, 0.5, 0.4149]]}}, "notes_on_the_results": {"notes": ["Through its 10 O, Ba1 shares faces with 4 Ba, 1 Y and 4 Cu, edges with 1 Ba and 4 Cu, and corners with 6 Ba and 4 Y. Through its 10 O, Ba2 shares faces with 4 Ba, 1 Y and 4 Cu, edges with 1 Ba and 4 Pd, and corners with 6 Ba and 4 Y. Through its 8 O, Y shares faces with 2 Ba, edges with 4 Y and 8 Cu, and corners with 8 Ba. Through its 4 O, Cu1 shares edges with 8 Ba, and corners with 4 Cu (Cu–O–Cu 180°). Through its 5 O, Cu2 shares faces with 4 Ba, edges with 4 Y, and corners with 5 Cu (Cu–O–Cu 165 to 180°). Through its 5 O, Cu3 shares faces with 4 Ba, edges with 4 Y, and corners with 4 Cu (Cu–O–Cu 167 to 168°) and 1 Pd. Through its 4 O, Pd shares edges with 8 Ba, and corners with 2 Cu and 2 Pd (Pd–O–Pd 180°).", "The formation energy is relative to bcc Ba, hcp Y (ferromagnetic in r²SCAN, unlike the real metal; the moments lower that metal by about 40 meV per Y atom), Cu's fitted energy, fcc Pd (ferromagnetic in r²SCAN, unlike the real metal; the moments lower that metal by about 10 meV per Pd atom) and O₂'s fitted energy.", "Another structure of this formula, one from the Materials Project in space group Fmmm, lies 3 meV per atom above the crystal, which counts as a tie, and has nearly the same volume.", "The magnetic order is undecided, since the runs disagree on how the lowest states rank.", "Occupations of the d shells' natural orbitals, out of 1 for each spin, with U = 3 eV on Cu: Cu1, majority 1.00 × 2, 0.99, 0.97, 0.71 and minority 1.00 × 3, 0.97, 0.68; Cu2, majority 1.00 × 3, 0.98, 0.96 and minority 1.00 × 2, 0.99, 0.97, 0.44; Cu3, majority 1.00 × 3, 0.98, 0.96 and minority 1.00 × 3, 0.97, 0.44.", "The electrons with a U may settle in several states, and this is the lowest that a search found in this cell.", "The crystal comes out as a metal with its U, which suits insulators: a U favours moments, and an order of charges or orbitals that would open a gap can be missed."]}, "run_times": {"relaxation_and_ground_state": ["The learned potential PET-MAD, first guess at the structure, which DFT may not use (26 atoms): 18 s on 4 vCPUs (Intel Xeon).", "r²SCAN+U single point, 3 runs (26 atoms): from 37 s (56 k-points, light settings) to 69 s (30 k-points, spin-polarised) on 4 vCPUs (Intel Xeon), summing to 2.8 min.", "r²SCAN+U single point, 18 runs (spin-polarised): from 13 s (26 atoms, 56 k-points, light settings) to 3.8 min (52 atoms, 196 k-points) on 16 vCPUs, summing to 16 min.", "r²SCAN+U search for the lowest filling of the orbitals (26 atoms, 18 k-points, spin-polarised, light settings): 8.3 min on 4 vCPUs (Intel Xeon).", "r²SCAN+U search for the lowest filling of the orbitals (52 atoms, 9 k-points, spin-polarised, light settings): 77 s on 16 vCPUs (Intel Xeon).", "r²SCAN+U relaxation, 3 runs (spin-polarised): from 36 s (26 atoms, 112 k-points, 5 steps) to 3.7 min (52 atoms, 50 k-points, 7 steps) on 16 vCPUs, summing to 6.3 min.", "r²SCAN+U single point, 6 runs (52 atoms, spin-polarised, light settings): from 56 s (28 k-points) to 4.3 min (35 k-points) on 16 vCPUs, summing to 16 min.", "r²SCAN+U single point with band energies (52 atoms, 196 k-points, bands at 68 k-points, spin-polarised): 6.0 min on 16 vCPUs (Intel Xeon).", "Together these used 13 vCPU-hours."]}}